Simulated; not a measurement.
{"formula": "BiSeI", "space_group": "Pnma", "property": "relaxed structure and ground state", "method": {"name": "optB88-vdW", "program": "VASP 6.6.1", "in_general": "The crystal is relaxed with density functional theory in VASP, a plane-wave PAW code, using optB88-vdW, a nonlocal van der Waals functional, with spin. DFT starts from a learned potential's guess (PET-MAD or PET-OMat) where that lies near the starting structure, and from the starting structure too where the guess goes far. A few collinear magnetic orders are tried wherever a moment survives, and the relaxation keeps the starting symmetry unless such an order lowers it. All this is at 0 K, for perfectly ordered crystals, without zero-point energy, spin–orbit coupling or a Hubbard U. VASP gives the energies, forces and stresses, and our own optimiser moves the atoms and the cell, with the stress corrected for the finite cutoff.", "caveats": ["Spin–orbit coupling, which is left out, may narrow or close this gap. In our tests on 266 insulators with bismuth, pooled over methods from PBE and r²SCAN to hybrids and G₀W₀, it took 0.45 eV off the gap in the median, and up to 1.7."]}, "values": {"volume_Å3_per_atom": 33.81, "density_g_per_cm3": 6.79, "formation_energy_eV_per_atom": -0.427, "band_gap_eV": 1.41, "least_direct_gap_eV": 1.43, "magnetic_order": "none"}, "structure": {"cell": {"a": 8.821, "b": 4.258, "c": 10.801}, "sites": [["Bi", "4c", 0.1272, 0.25, 0.1281], ["Se", "4c", 0.3288, 0.25, 0.4507], ["I", "4c", 0.0162, 0.25, 0.6736]], "relaxed_in": "optB88-vdW", "starting_structure": "a measured one from the Crystallography Open Database", "before_relaxation": {"space_group": "Pnma", "cell": {"a": 8.697, "b": 4.221, "c": 10.574}, "sites": [["Bi", "4c", 0.1285, 0.25, 0.1275], ["Se", "4c", 0.3306, 0.25, 0.4485], ["I", "4c", 0.0149, 0.25, 0.6718]]}}, "measured": ["Measured at an unlisted temperature: a = 8.697 Å, b = 4.221 Å and c = 10.574 Å (Braun and DiSalvo, Acta Crystallographica C, 2000; COD 2010577). The relaxed volume is 4.5% larger. In the measured cell, the relaxed fractional coordinates put every atom within 0.03 Å of its measured place."], "notes_on_the_results": {"notes": ["Relaxed BiSeI: space group Pnma, 12 atoms in the primitive cell, 33.81 Å³ per atom, 6.79 g/cm³", "Neighbours: Bi has 3 Se (1 at 2.77 and 2 at 2.89 Å) and 4 I (2 at 3.27 and 2 at 3.83 Å) [1 more Se at 3.91 Å]. Se has 3 Bi (1 at 2.77 and 2 at 2.89 Å). I has 4 Bi (2 at 3.27 and 2 at 3.83 Å, the nearest two 81° apart).", "The strongest bonds, judged by their lengths, form chains, and the shortest contact between those is Se–I at 3.66 Å.", "Formation energy: −0.427 eV per atom, from rhombohedral Bi (space group R-3m), trigonal Se (space group P3_121) and solid I₂ (space group Cmce).", "Magnetism: no moments survive from a start with parallel spins.", "Band gap (optB88-vdW): 1.41 eV, indirect, from a point near k = (0.06, 0, 0.42) to a point near k = (0.3, 0, 0.38). At their nearest, the two edges' k-points lie 0.18 Å⁻¹ apart. The least direct gap is 1.43 eV, at a point near k = (0.29, 0, 0.37). Spin–orbit coupling, which is left out, may narrow or close this gap. In our tests on 266 insulators with bismuth, pooled over methods from PBE and r²SCAN to hybrids and G₀W₀, it took 0.45 eV off the gap in the median, and up to 1.7. Here k is in the reciprocal axes of the conventional cell."]}, "run_times": {"this_calculation": ["VASP, optB88-vdW single point (12 atoms, 12 k-points, spin-polarised, light settings): 68 s on 16 vCPUs (AMD EPYC).", "The learned potential PET-OMat, finite-difference Hessian to precondition DFT's relaxation, 2 runs (12 atoms): 7 to 8 s each on 4 vCPUs (AMD EPYC).", "VASP, optB88-vdW relaxation, 2 runs (12 atoms): 4.4 min (60 k-points, 3 steps) and 4.8 min (12 k-points, 6 steps) on 16 vCPUs.", "VASP, optB88-vdW single point with band energies (12 atoms, 36 k-points, bands at 181 k-points): 7.9 min on 16 vCPUs (AMD EPYC).", "Together these used 4.9 vCPU-hours."]}}